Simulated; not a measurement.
{"subject": "Diffusion of Sn along the Σ9 (114)[1-10] symmetric tilt boundary of Ir (fcc)", "series": ["Solutes and the host's own atoms diffusing along the Σ9 (114)[1-10] symmetric tilt boundary of Ir (fcc), in which the moving element changes", "Diffusion of Sn along grain boundaries of Ir (fcc), in which the boundary changes", "Diffusion of Sn along the Σ9 (114)[1-10] symmetric tilt boundary of metals, in which the host changes"], "method": "Plane-wave PAW r²SCAN, at a cutoff of 570 eV, with no spin–orbit coupling, zero-point energy, tunnelling or entropy. The periodic cell has 200 sites and one defect, 10.9 Å from its images. Its size is fixed, as are the atoms at its second boundary, 11.6 Å away. The perfect crystal's cell has 108 sites, and meshes that are about as dense. A learned potential proposed the defect's forms and the hops between them, some of several atoms at once, within about 4.5 Å of the boundary. An optimiser of ours then relaxed on r²SCAN's forces the forms that might be lowest, and the forms and saddles of the lowest routes, aiming at 0.03 eV/Å, on 4 k-points and with a Gaussian smearing of 0.25 eV. Those runs had no spin. It passed by those of the host's hops that the potential, corrected by the case's DFT results, put about 0.3 eV or more under their route's top. Hops in which atoms pass from site to site in a ring round the cell were left out. Each relaxed hop was traced from end to end, in steps that move no atom by more than about 1 Å, so a short one may have no points but its ends and its top. No frequencies were calculated. Each energy is a single point on 21 k-points, with a search for lower electronic states, extrapolated from a smearing of 0.15 eV. There the program solves a few k-points and interpolates to the rest, and the search's trials take a coarser mesh. The other methods are such single points on r²SCAN's deciding structures, on 21 k-points, scaled to their own volume of Ir: PBEsol (330 eV, lengths × 0.9959) and RPBE (330 eV, lengths × 1.011). Lengths, charges and moments are r²SCAN's. A route is a chain of hops that carries Sn on without end, at least partly along the named direction, and its migration barrier is its highest point over that defect's lowest form. A guest and its vacancy or extra atom travel together, within about half the cell's width, so routes on which they part are left out. Each activation energy counts from the lowest state in its own cell, so where the boundary binds the mover it can have a higher one than the crystal and still carry more. An activation energy adds the cost of forming that defect from the lowest state of Sn in the same cell, with the host's atoms taken from or given to the perfect crystal.", "known_errors": "In random cases without a gap, a second search, twice as hard and on another potential, changed the easiest direction's value by 0.03 eV on average (2% of the mean value), and by over 0.1 eV in 4 of 32, and the other direction's by 0.02 eV on average (1% of the mean value), and by over 0.1 eV in 3 of 32. In tests, mostly of metals' grain boundaries, a new search in a cell of about twice the area changed the easiest direction's value by 0.15 eV on average (8% of the mean value), and by over 0.1 eV in 7 of 12, and the other direction's by 0.13 eV on average (6% of the mean value), and by over 0.1 eV in 3 of 11. One ordered boundary or interface at 0 K isn't a real one, which is more disordered and has many routes.", "lab_check": "This sort missed its lab check, of activation energies in metals. Differences between guests in one metal were off by 0.41 eV, or 148% of their measured size. Differences between metals' self-diffusion were off by 0.50 eV, or 54% of their measured size. Most guests' measurements are of the triple product, which includes segregation, and were compared with the route's top over the guest in the perfect crystal. The median of three of our higher-energy boundaries stood for a polycrystal. Each was taken in its easiest direction, though a real polycrystal needs the harder ones too.", "clean_boundary": {"method": "r²SCAN", "crystal": "fcc", "sigma": 9, "disorientation_deg": 38.94, "energy_J_m2": 1.63, "excess_volume_A": 0.31, "work_of_separation_J_m2": 4.76, "roomiest_hole_radius_A": 2.07, "roomiest_hole_radius_in_the_bulk_A": 1.92, "repeat_in_coincidence_cells": 1, "found_by": "A search of 18,417 trials on interatomic potentials, ranked by the learned PET-MAD, varied the grains' slide, the boundary's number of atoms and its repeat, at the crystal's composition. r²SCAN relaxed the lowest candidates, and this is the lowest of those that ended soundly, or the simplest that ties with it. Another form lies within 3% of its energy."}, "doubts": ["Some of these results are doubtful; see the notes after them."], "in_the_perfect_crystal": [{"defect": "Sn on a site", "searched": {"PET-MAD": {"starts": 5, "forms": 1}, "r²SCAN": {"forms": 1}}, "forms": [{"form": "A", "Sn": {"neighbours_A": {"Ir": [2.76, 2.76, 2.76, 2.76, 2.76, 2.76, 2.76, 2.76, 2.76, 2.76, 2.76, 2.76]}, "next_atom_beyond_those_A": 3.84, "Voronoi_volume_A3": 14.9, "from_the_nearest_Ir_site_A": 0.0, "Bader_charge_e": 1.2}, "over_the_lowest_form_eV": {"r²SCAN": 0.0}}], "lowest_form_over_the_lowest_state_of_Sn_here_eV": {"r²SCAN": 0.0, "PBEsol": 0.0, "RPBE": 0.0}}, {"defect": "Sn in place of Ir, with one Ir vacancy", "searched": {"PET-MAD": {"starts": 20, "forms": 4, "paths": 8}, "r²SCAN": {"forms": 2, "paths": 2}}, "forms": [{"form": "A", "Sn": {"neighbours_A": {"Ir": [2.68, 2.68, 2.68, 2.68, 2.76, 2.76, 2.85, 2.85, 2.85, 2.85, 2.92]}, "next_atom_beyond_those_A": 3.67, "Voronoi_volume_A3": 16.5, "from_the_nearest_Ir_site_A": 0.2, "Bader_charge_e": 1.15}, "emptiest_Ir_site_before_it_was_emptied": {"neighbours_A": {"Ir": [2.72, 2.72, 2.72, 2.72, 2.72, 2.72, 2.72, 2.72, 2.72, 2.72, 2.72, 2.72]}, "next_atom_beyond_those_A": 3.84, "Voronoi_volume_A3": 14.2}, "nearest_atom_to_that_site_now_A": 2.52, "Sn_to_that_A": 2.52, "over_the_lowest_form_eV": {"r²SCAN": 0.0}}, {"form": "B", "Sn": {"neighbours_A": {"Ir": [2.75, 2.76, 2.76, 2.76, 2.76, 2.77, 2.77, 2.77, 2.77, 2.77, 2.78, 2.78]}, "next_atom_beyond_those_A": 3.83, "Voronoi_volume_A3": 15.0, "from_the_nearest_Ir_site_A": 0.01, "Bader_charge_e": 1.18}, "emptiest_Ir_site_before_it_was_emptied": {"neighbours_A": {"Ir": [2.72, 2.72, 2.72, 2.72, 2.72, 2.72, 2.72, 2.72, 2.72, 2.72, 2.72, 2.72]}, "next_atom_beyond_those_A": 3.84, "Voronoi_volume_A3": 14.2}, "nearest_atom_to_that_site_now_A": 2.64, "Sn_to_that_A": 4.7, "over_the_lowest_form_eV": {"r²SCAN": 0.46}}], "lowest_form_over_the_lowest_state_of_Sn_here_eV": {"r²SCAN": 1.21, "PBEsol": 1.41, "RPBE": 1.12}, "main_hops": [{"hop": 1, "between_forms": ["A", "A"], "atoms_that_move_A": [["Sn", 2.32]], "Sn_at_the_top": {"neighbours_A": {"Ir": [2.5, 2.51, 2.51, 2.51]}, "next_atom_beyond_those_A": 3.02, "Voronoi_volume_A3": 18.4, "Bader_charge_e": 1.15}, "top_over_its_two_ends_eV": {"r²SCAN": [0.81, 0.81]}, "top_over_the_lowest_form_eV": {"r²SCAN": 0.81}}, {"hop": 2, "between_forms": ["A", "B"], "atoms_that_move_A": [["Ir", 2.61]], "Ir_at_the_top": {"neighbours_A": {"Ir": [2.48, 2.49, 2.49, 2.5, 2.87, 2.91, 2.94, 2.95]}, "next_atom_beyond_those_A": 3.42, "Voronoi_volume_A3": 17.7, "Bader_charge_e": 0.06}, "top_over_its_two_ends_eV": {"r²SCAN": [2.67, 2.21]}, "top_over_the_lowest_form_eV": {"r²SCAN": 2.67}}], "lowest_route_in_any_direction": {"hops_in_a_repeat": 7, "repeat_A": 2.72, "highest_hop": 2, "migration_barrier_eV": {"r²SCAN": 2.67, "PBEsol": 2.8, "RPBE": 2.5}}}, {"defect": "Sn as an interstitial, or on a site beside an interstitial Ir atom", "not_calculated": "The learned potential put this defect's forms, and any routes that it found, over 1 eV above another's."}], "at_the_boundary": [{"defect": "Sn on a site", "searched": {"PET-MAD": {"starts": 35, "forms": 19}, "r²SCAN": {"forms": 3}}, "forms": [{"form": "A", "Sn": {"height_A": 0.74, "neighbours_A": {"Ir": [2.73, 2.75, 2.75, 2.78, 2.78, 2.78, 2.79, 2.87, 3.01, 3.01, 3.02]}, "next_atom_beyond_those_A": 3.73, "Voronoi_volume_A3": 17.1, "from_the_nearest_Ir_site_A": 0.07, "Bader_charge_e": 1.09}, "over_the_lowest_form_eV": {"r²SCAN": 0.0}}, {"form": "B", "Sn": {"height_A": 1.94, "neighbours_A": {"Ir": [2.67, 2.75, 2.75, 2.78, 2.78, 2.83, 2.9, 2.94, 2.95, 2.98, 2.98]}, "next_atom_beyond_those_A": 3.38, "Voronoi_volume_A3": 16.9, "from_the_nearest_Ir_site_A": 0.27, "Bader_charge_e": 1.16}, "over_the_lowest_form_eV": {"r²SCAN": 0.07}}], "lowest_form_over_the_lowest_state_of_Sn_here_eV": {"r²SCAN": 0.0, "PBEsol": 0.0, "RPBE": 0.0}}, {"defect": "Sn in place of Ir, with one Ir vacancy", "searched": {"PET-MAD": {"starts": 292, "forms": 286, "paths": 691}, "r²SCAN": {"forms": 26, "paths": 16, "further_tops_looked_at": 15}}, "forms": [{"form": "A", "Sn": {"height_A": 1.64, "neighbours_A": {"Ir": [2.75, 2.75, 2.76, 2.83, 2.83, 2.85, 2.85, 3.1, 3.1, 3.35, 3.35]}, "next_atom_beyond_those_A": 3.46, "Voronoi_volume_A3": 19.1, "from_the_nearest_Ir_site_A": 0.94, "Bader_charge_e": 1.09}, "emptiest_Ir_site_before_it_was_emptied": {"height_A": 1.62, "neighbours_A": {"Ir": [2.61, 2.61, 2.63, 2.63, 2.68, 2.68, 2.7, 2.72, 2.72, 2.77, 2.77]}, "next_atom_beyond_those_A": 3.67, "Voronoi_volume_A3": 14.3}, "nearest_atom_to_that_site_now_A": 1.88, "Sn_to_that_A": 1.88, "over_the_lowest_form_eV": {"r²SCAN": 0.0}}, {"form": "B", "Sn": {"height_A": 1.83, "neighbours_A": {"Ir": [2.68, 2.72, 2.77, 2.79, 2.83, 2.84, 2.98, 3.04, 3.1, 3.13, 3.27]}, "next_atom_beyond_those_A": 3.41, "Voronoi_volume_A3": 18.7, "from_the_nearest_Ir_site_A": 0.41, "Bader_charge_e": 1.08}, "emptiest_Ir_site_before_it_was_emptied": {"height_A": 0.88, "neighbours_A": {"Ir": [2.67, 2.67, 2.7, 2.7, 2.71, 2.71, 2.72, 2.72, 2.74, 2.74]}, "next_atom_beyond_those_A": 3.39, "Voronoi_volume_A3": 15.4}, "nearest_atom_to_that_site_now_A": 2.4, "Sn_to_that_A": 2.4, "over_the_lowest_form_eV": {"r²SCAN": 0.62}}, {"form": "C", "Sn": {"height_A": 0.79, "neighbours_A": {"Ir": [2.73, 2.73, 2.73, 2.75, 2.77, 2.79, 2.81, 2.85, 2.93, 3.26, 3.32]}, "next_atom_beyond_those_A": 3.76, "Voronoi_volume_A3": 18.0, "from_the_nearest_Ir_site_A": 0.14, "Bader_charge_e": 1.05}, "emptiest_Ir_site_before_it_was_emptied": {"height_A": 2.2, "neighbours_A": {"Ir": [2.7, 2.7, 2.7, 2.72, 2.72, 2.74, 2.75, 2.75, 2.77, 2.77, 3.0]}, "next_atom_beyond_those_A": 3.62, "Voronoi_volume_A3": 15.8}, "nearest_atom_to_that_site_now_A": 2.7, "Sn_to_that_A": 2.78, "over_the_lowest_form_eV": {"r²SCAN": 0.66}}, {"form": "D", "Sn": {"height_A": 0.43, "neighbours_A": {"Ir": [2.6, 2.6, 2.66, 2.66, 2.76, 2.77, 2.81, 2.82, 2.93, 2.94]}, "next_atom_beyond_those_A": 3.56, "Voronoi_volume_A3": 16.4, "from_the_nearest_Ir_site_A": 0.08, "Bader_charge_e": 1.08}, "emptiest_Ir_site_before_it_was_emptied": {"height_A": 0.46, "neighbours_A": {"Ir": [2.56, 2.61, 2.61, 2.65, 2.72, 2.72, 2.72, 2.72, 2.77, 2.77, 2.93]}, "next_atom_beyond_those_A": 3.66, "Voronoi_volume_A3": 14.6}, "nearest_atom_to_that_site_now_A": 2.47, "Sn_to_that_A": 2.91, "over_the_lowest_form_eV": {"r²SCAN": 1.23}}, {"form": "E", "Sn": {"height_A": 0.33, "neighbours_A": {"Ir": [2.57, 2.6, 2.7, 2.7, 2.72, 2.74, 2.87, 3.05, 3.15]}, "next_atom_beyond_those_A": 3.33, "Voronoi_volume_A3": 17.9, "from_the_nearest_Ir_site_A": 0.41, "Bader_charge_e": 1.05}, "emptiest_Ir_site_before_it_was_emptied": {"height_A": 0.57, "neighbours_A": {"Ir": [2.72, 2.72, 2.72, 2.72, 2.74, 2.74, 2.76, 2.76, 2.76, 2.76, 2.89]}, "next_atom_beyond_those_A": 3.39, "Voronoi_volume_A3": 15.4}, "nearest_atom_to_that_site_now_A": 2.32, "Sn_to_that_A": 2.32, "over_the_lowest_form_eV": {"r²SCAN": 1.28}}, {"form": "F", "Sn": {"height_A": 0.42, "neighbours_A": {"Ir": [2.62, 2.63, 2.63, 2.71, 2.77, 2.77, 2.8, 2.8, 2.88, 2.88]}, "next_atom_beyond_those_A": 3.57, "Voronoi_volume_A3": 16.2, "from_the_nearest_Ir_site_A": 0.04, "Bader_charge_e": 1.05}, "emptiest_Ir_site_before_it_was_emptied": {"height_A": 0.51, "neighbours_A": {"Ir": [2.61, 2.61, 2.61, 2.61, 2.69, 2.69, 2.72, 2.72, 2.87, 2.87, 2.93]}, "next_atom_beyond_those_A": 3.62, "Voronoi_volume_A3": 15.0}, "nearest_atom_to_that_site_now_A": 2.52, "Sn_to_that_A": 2.92, "over_the_lowest_form_eV": {"r²SCAN": 1.35}}, {"form": "G", "Sn": {"height_A": 1.88, "neighbours_A": {"Ir": [2.76, 2.77, 2.77, 2.77, 2.8, 2.85, 2.99, 3.0, 3.06, 3.06, 3.36, 3.36]}, "next_atom_beyond_those_A": 3.75, "Voronoi_volume_A3": 18.3, "from_the_nearest_Ir_site_A": 0.33, "Bader_charge_e": 1.04}, "emptiest_Ir_site_before_it_was_emptied": {"height_A": 0.88, "neighbours_A": {"Ir": [2.67, 2.67, 2.7, 2.7, 2.71, 2.71, 2.72, 2.72, 2.74, 2.74]}, "next_atom_beyond_those_A": 3.39, "Voronoi_volume_A3": 15.4}, "nearest_atom_to_that_site_now_A": 1.51, "Sn_to_that_A": 2.51, "host_atoms_well_off_their_sites": 1, "over_the_lowest_form_eV": {"r²SCAN": 1.43}}, {"form": "H", "Sn": {"height_A": 0.4, "neighbours_A": {"Ir": [2.64, 2.64, 2.67, 2.67, 2.75, 2.79, 2.83, 2.84, 2.88, 2.9, 3.13]}, "next_atom_beyond_those_A": 3.5, "Voronoi_volume_A3": 15.9, "from_the_nearest_Ir_site_A": 0.12, "Bader_charge_e": 1.07}, "emptiest_Ir_site_before_it_was_emptied": {"height_A": 2.88, "neighbours_A": {"Ir": [2.68, 2.68, 2.72, 2.72, 2.72, 2.72, 2.76, 2.76, 2.77, 2.77, 2.8, 2.91]}, "next_atom_beyond_those_A": 3.66, "Voronoi_volume_A3": 14.7}, "nearest_atom_to_that_site_now_A": 2.64, "Sn_to_that_A": 4.47, "over_the_lowest_form_eV": {"r²SCAN": 1.93}}], "lowest_form_over_the_lowest_state_of_Sn_here_eV": {"r²SCAN": 0.69, "PBEsol": 0.88, "RPBE": 0.66}, "main_hops": [{"hop": 1, "between_forms": ["C", "B"], "atoms_that_move_A": [["Sn", 2.47]], "Sn_at_the_top": {"height_A": 1.37, "neighbours_A": {"Ir": [2.5, 2.56, 2.63, 2.65, 2.89, 3.12]}, "next_atom_beyond_those_A": 3.19, "Voronoi_volume_A3": 20.5, "Bader_charge_e": 1.08}, "top_over_its_two_ends_eV": {"r²SCAN": [0.46, 0.5]}, "top_over_the_lowest_form_eV": {"r²SCAN": 1.12}}, {"hop": 2, "between_forms": ["C", "one that isn't listed"], "atoms_that_move_A": [["Ir", 1.55]], "Ir_at_the_top": {"height_A": 1.84, "neighbours_A": {"Ir": [2.61, 2.66, 2.76, 2.84, 2.89, 2.99, 3.11, 3.23], "Sn": [2.75]}, "next_atom_beyond_those_A": 3.32, "Voronoi_volume_A3": 19.9, "Bader_charge_e": -0.05}, "top_over_the_lowest_form_eV": {"r²SCAN": 1.75}}, {"hop": 3, "between_forms": ["B", "G"], "atoms_that_move_A": [["Ir", 1.46]], "Ir_at_the_top": {"height_A": 0.59, "neighbours_A": {"Ir": [2.63, 2.64, 2.65, 2.65, 2.68], "Sn": [2.72]}, "next_atom_beyond_those_A": 3.02, "Voronoi_volume_A3": 18.1, "Bader_charge_e": -0.07}, "top_over_its_two_ends_eV": {"r²SCAN": [1.15, 0.34]}, "top_over_the_lowest_form_eV": {"r²SCAN": 1.78}}, {"hop": 4, "between_forms": ["F", "D"], "atoms_that_move_A": [["Sn", 2.9]], "Sn_at_the_top": {"height_A": 0.02, "neighbours_A": {"Ir": [2.47, 2.48, 2.48, 2.48]}, "next_atom_beyond_those_A": 3.01, "Voronoi_volume_A3": 18.3, "Bader_charge_e": 1.08}, "top_over_its_two_ends_eV": {"r²SCAN": [1.36, 1.48]}, "top_over_the_lowest_form_eV": {"r²SCAN": 2.71}}, {"hop": 5, "between_forms": ["one that isn't listed", "one that isn't listed"], "atoms_that_move_A": [["Ir", 2.82]], "Ir_at_the_top": {"height_A": 1.01, "neighbours_A": {"Ir": [2.44, 2.52, 2.56, 2.6, 2.62, 2.92, 3.01], "Sn": [2.72]}, "next_atom_beyond_those_A": 3.35, "Voronoi_volume_A3": 17.3, "Bader_charge_e": -0.09}, "top_over_the_lowest_form_eV": {"r²SCAN": 2.94}}, {"hop": 6, "between_forms": ["E", "H"], "atoms_that_move_A": [["Ir", 2.9]], "Ir_at_the_top": {"height_A": 1.57, "neighbours_A": {"Ir": [2.52, 2.54, 2.58, 2.67, 2.81, 2.81, 2.84]}, "next_atom_beyond_those_A": 3.13, "Voronoi_volume_A3": 18.7, "Bader_charge_e": 0.01}, "top_over_its_two_ends_eV": {"r²SCAN": [1.71, 1.06]}, "top_over_the_lowest_form_eV": {"r²SCAN": 2.99}}], "lowest_route_along_[1-10]": {"hops_in_a_repeat": 6, "repeat_A": {"[1-10]": 2.72, "[22-1]": 0.0}, "highest_hop": 3, "migration_barrier_eV": {"r²SCAN": 1.78, "PBEsol": 1.95, "RPBE": 1.66}}, "lowest_route_along_[22-1]": {"hops_in_a_repeat": 27, "repeat_A": {"[1-10]": 0.0, "[22-1]": 11.53}, "highest_hop": 6, "migration_barrier_eV": {"r²SCAN": 2.99, "PBEsol": 3.1, "RPBE": 2.76}}}, {"defect": "Sn as an interstitial, or on a site beside an interstitial Ir atom", "searched": {"PET-MAD": {"starts": 228, "forms": 159, "paths": 1470}, "r²SCAN": {"forms": 27, "paths": 20, "further_tops_looked_at": 10}}, "forms": [{"form": "A", "Sn": {"height_A": 0.65, "neighbours_A": {"Ir": [2.78, 2.78, 2.78, 2.83, 2.83, 2.87, 2.87, 3.01, 3.01, 3.02, 3.03, 3.13, 3.13]}, "next_atom_beyond_those_A": 3.85, "Voronoi_volume_A3": 17.4, "from_the_nearest_Ir_site_A": 0.28, "Bader_charge_e": 1.09}, "Ir_atom_farthest_off_a_site": {"height_A": 1.35, "neighbours_A": {"Ir": [2.46, 2.46, 2.61, 2.61, 2.61, 2.64, 2.68, 2.68], "Sn": [2.78]}, "next_atom_beyond_those_A": 3.76, "Voronoi_volume_A3": 14.5, "from_the_nearest_Ir_site_A": 1.48}, "Sn_to_that_A": 2.78, "host_atoms_well_off_their_sites": 3, "over_the_lowest_form_eV": {"r²SCAN": 0.0}}, {"form": "B", "Sn": {"height_A": 0.03, "neighbours_A": {"Ir": [2.49, 2.53, 2.56, 2.6, 2.63, 2.8, 3.06, 3.14]}, "next_atom_beyond_those_A": 3.17, "Voronoi_volume_A3": 16.7, "from_the_nearest_Ir_site_A": 0.98, "Bader_charge_e": 1.09}, "Ir_atom_farthest_off_a_site": {"height_A": 1.41, "neighbours_A": {"Ir": [2.39, 2.52, 2.6, 2.6, 2.64, 2.66, 2.76, 2.87], "Sn": [2.49]}, "next_atom_beyond_those_A": 3.62, "Voronoi_volume_A3": 14.4, "from_the_nearest_Ir_site_A": 1.32}, "Sn_to_that_A": 2.49, "host_atoms_well_off_their_sites": 2, "over_the_lowest_form_eV": {"r²SCAN": 0.18}}, {"form": "C", "Sn": {"height_A": 0.96, "neighbours_A": {"Ir": [2.55, 2.59, 2.72, 2.74, 2.77, 2.8, 2.81, 2.83, 2.87, 2.91]}, "next_atom_beyond_those_A": 3.23, "Voronoi_volume_A3": 15.9, "from_the_nearest_Ir_site_A": 0.33, "Bader_charge_e": 1.16}, "Ir_atom_farthest_off_a_site": {"height_A": 1.17, "neighbours_A": {"Ir": [2.42, 2.43, 2.54, 2.56, 2.81, 2.84, 2.95, 3.0, 3.06], "Sn": [2.55]}, "next_atom_beyond_those_A": 3.59, "Voronoi_volume_A3": 14.8, "from_the_nearest_Ir_site_A": 1.4}, "Sn_to_that_A": 2.55, "host_atoms_well_off_their_sites": 3, "over_the_lowest_form_eV": {"r²SCAN": 0.85}}, {"form": "D", "Sn": {"height_A": 2.83, "neighbours_A": {"Ir": [2.71, 2.71, 2.73, 2.75, 2.75, 2.76, 2.76, 2.87, 2.87, 2.91, 2.91, 2.92]}, "next_atom_beyond_those_A": 3.58, "Voronoi_volume_A3": 15.6, "from_the_nearest_Ir_site_A": 0.06, "Bader_charge_e": 1.13}, "Ir_atom_farthest_off_a_site": {"height_A": 1.36, "neighbours_A": {"Ir": [2.42, 2.42, 2.57, 2.59, 2.6, 2.6, 2.66, 2.66, 2.85]}, "next_atom_beyond_those_A": 3.73, "Voronoi_volume_A3": 14.1, "from_the_nearest_Ir_site_A": 1.49}, "Sn_to_that_A": 5.32, "host_atoms_well_off_their_sites": 3, "over_the_lowest_form_eV": {"r²SCAN": 0.89}}, {"form": "E", "Sn": {"height_A": 0.69, "neighbours_A": {"Ir": [2.46, 2.6, 2.6, 2.6, 2.6, 2.67, 2.72, 2.72, 2.89, 2.89]}, "next_atom_beyond_those_A": 3.36, "Voronoi_volume_A3": 14.4, "from_the_nearest_Ir_site_A": 0.54, "Bader_charge_e": 1.13}, "Ir_atom_farthest_off_a_site": {"height_A": 0.68, "neighbours_A": {"Ir": [2.4, 2.4, 2.47, 2.48, 2.75, 2.76, 2.76], "Sn": [2.46]}, "next_atom_beyond_those_A": 3.39, "Voronoi_volume_A3": 13.9, "from_the_nearest_Ir_site_A": 1.95}, "Sn_to_that_A": 2.46, "host_atoms_well_off_their_sites": 1, "over_the_lowest_form_eV": {"r²SCAN": 1.74}}, {"form": "F", "Sn": {"height_A": 1.05, "neighbours_A": {"Ir": [2.48, 2.51, 2.52, 2.53, 2.66, 2.74, 2.8, 2.9, 3.23, 3.23]}, "next_atom_beyond_those_A": 3.65, "Voronoi_volume_A3": 16.2, "from_the_nearest_Ir_site_A": 1.33, "Bader_charge_e": 1.13}, "Ir_atom_farthest_off_a_site": {"height_A": 0.52, "neighbours_A": {"Ir": [2.41, 2.48, 2.48, 2.48, 2.5, 2.74, 2.75, 2.78, 2.84, 3.05]}, "next_atom_beyond_those_A": 3.52, "Voronoi_volume_A3": 13.8, "from_the_nearest_Ir_site_A": 1.71}, "Sn_to_that_A": 3.71, "host_atoms_well_off_their_sites": 2, "over_the_lowest_form_eV": {"r²SCAN": 3.27}}, {"form": "G", "Sn": {"height_A": 2.78, "neighbours_A": {"Ir": [2.44, 2.44, 2.49, 2.59, 2.59, 2.6]}, "next_atom_beyond_those_A": 3.07, "Voronoi_volume_A3": 15.0, "from_the_nearest_Ir_site_A": 1.5, "Bader_charge_e": 1.15}, "host_atoms_well_off_their_sites": 3, "over_the_lowest_form_eV": {"r²SCAN": 4.03}}], "lowest_form_over_the_lowest_state_of_Sn_here_eV": {"r²SCAN": 2.24, "PBEsol": 2.47, "RPBE": 2.05}, "main_hops": [{"hop": 1, "between_forms": ["one that isn't listed", "one that isn't listed"], "atoms_that_move_A": [["Sn", 1.15], ["Ir", 1.03], ["Ir", 1.0]], "Sn_at_the_top": {"height_A": 1.24, "neighbours_A": {"Ir": [2.53, 2.54, 2.56, 2.6, 2.72, 2.75, 2.79, 2.84, 3.09]}, "next_atom_beyond_those_A": 3.39, "Voronoi_volume_A3": 15.9, "Bader_charge_e": 1.07}, "top_over_the_lowest_form_eV": {"r²SCAN": 1.2}}, {"hop": 2, "between_forms": ["B", "C"], "atoms_that_move_A": [["Ir", 1.63], ["Ir", 1.59], ["Ir", 1.4], ["Sn", 1.27], ["Ir", 1.18]], "Sn_at_the_top": {"height_A": 0.87, "neighbours_A": {"Ir": [2.66, 2.69, 2.73, 2.74, 2.77, 2.81, 2.81, 2.84, 2.87, 2.87, 2.98]}, "next_atom_beyond_those_A": 3.42, "Voronoi_volume_A3": 16.0, "Bader_charge_e": 1.14}, "top_over_its_two_ends_eV": {"r²SCAN": [1.04, 0.37]}, "top_over_the_lowest_form_eV": {"r²SCAN": 1.22}}, {"hop": 3, "between_forms": ["D", "G"], "atoms_that_move_A": [["Ir", 2.29], ["Ir", 2.22], ["Sn", 1.72], ["Ir", 1.19], ["Ir", 1.0], ["Ir", 0.99], ["Ir", 0.88], ["Ir", 0.8]], "Sn_at_the_top": {"height_A": 3.07, "neighbours_A": {"Ir": [2.39, 2.47, 2.47, 2.5, 2.57, 2.72, 2.93, 2.96]}, "next_atom_beyond_those_A": 3.14, "Voronoi_volume_A3": 14.9, "Bader_charge_e": 1.13}, "top_over_its_two_ends_eV": {"r²SCAN": [3.4, 0.26]}, "top_over_the_lowest_form_eV": {"r²SCAN": 4.29}}, {"hop": 4, "between_forms": ["F", "E"], "atoms_that_move_A": [["Ir", 2.49], ["Ir", 1.65], ["Sn", 0.85]], "Sn_at_the_top": {"height_A": 0.74, "neighbours_A": {"Ir": [2.46, 2.48, 2.5, 2.54, 2.63, 2.63, 2.74, 2.8, 2.9]}, "next_atom_beyond_those_A": 3.32, "Voronoi_volume_A3": 14.4, "Bader_charge_e": 1.1}, "top_over_its_two_ends_eV": {"r²SCAN": [1.19, 2.73]}, "top_over_the_lowest_form_eV": {"r²SCAN": 4.46}}], "lowest_route_along_[1-10]": {"highest_hop": 2, "migration_barrier_eV": {"r²SCAN": 1.22, "PBEsol": 1.19, "RPBE": 1.13}}, "lowest_route_along_[22-1]": {"hops_in_a_repeat": 18, "repeat_A": {"[1-10]": 2.72, "[22-1]": 11.53}, "highest_hop": 4, "migration_barrier_eV": {"r²SCAN": 4.46, "PBEsol": 4.56, "RPBE": 4.16}}}], "result": {"in the perfect crystal": {"carried_in_r²SCAN_by": "Sn in place of Ir, with one Ir vacancy", "activation_energy_eV": {"r²SCAN": 3.88, "PBEsol": 4.21, "RPBE": 3.62}}, "along [1-10]": {"carried_in_r²SCAN_by": "Sn in place of Ir, with one Ir vacancy", "activation_energy_eV": {"r²SCAN": 2.47, "PBEsol": 2.83, "RPBE": 2.32}}, "along [22-1]": {"carried_in_r²SCAN_by": "Sn in place of Ir, with one Ir vacancy", "activation_energy_eV": {"r²SCAN": 3.68, "PBEsol": 3.99, "RPBE": 3.42}}, "segregation_energy_eV_negative_if_bound": {"r²SCAN": -1.16, "PBEsol": -1.3, "RPBE": -1.15}, "easiest_top_over_the_lowest_state_in_the_perfect_crystal_eV": {"r²SCAN": 1.31, "PBEsol": 1.53, "RPBE": 1.16}, "easiest_direction_less_the_perfect_crystal_eV": {"r²SCAN": -1.41, "PBEsol": -1.38, "RPBE": -1.3}, "agreement": "The methods agree on the sign. In r²SCAN, PBEsol and RPBE the activation energy is lower along the boundary. They span 0.11 eV, or 8% of the largest.", "with_the_segregation_energy_counted": {"about": "That difference plus the segregation energy is the change in the activation energy of the flux of Sn, while it's dilute and in equilibrium with the perfect crystal. A strongly bound one soon fills its sites, and then gains less.", "easiest_direction_less_the_perfect_crystal_eV": {"r²SCAN": -2.57, "PBEsol": -2.68, "RPBE": -2.46}, "agreement": "The methods agree on the sign. In r²SCAN, PBEsol and RPBE that flux has a lower activation energy along the boundary. They span 0.22 eV, or 8% of the largest."}, "log10_rates": {"about": "The common logarithm of (kT/h) exp(−E/kT), per second, with that activation energy as E. The prefactor is assumed, and entropies and correlation are left out, so it may be off by a few powers of ten.", "at_100_C": {"easiest direction": {"r²SCAN": -20.5, "PBEsol": -25.3, "RPBE": -18.4, "spread": 6.9}, "perfect crystal": {"r²SCAN": -39.5, "PBEsol": -44.0, "RPBE": -36.0, "spread": 8.0}}, "at_400_C": {"easiest direction": {"r²SCAN": -5.3, "PBEsol": -8.0, "RPBE": -4.2, "spread": 3.8}, "perfect crystal": {"r²SCAN": -15.9, "PBEsol": -18.4, "RPBE": -14.0, "spread": 4.4}}}}, "structures": {"of": "Sn in place of Ir, with one Ir vacancy, at the boundary, relaxed in r²SCAN", "cell_A": [[10.8752, 0.0, 0.0], [5.4376, 11.5349, 0.0], [0.0, 0.0, 23.2829]], "boundary_at_z_A": 11.64, "symbols": "Ir Ir Ir Ir Ir Ir Ir Ir Ir Ir Ir Ir Ir Ir Ir Ir Ir Ir Ir Ir Ir Ir Ir Ir Ir Ir Ir Ir Ir Ir Ir Ir Ir Ir Ir Ir Ir Ir Ir Ir Ir Ir Ir Ir Ir Ir Ir Ir Ir Ir Ir Ir Ir Ir Ir Ir Ir Ir Ir Ir Ir Ir Ir Ir Ir Ir Ir Ir Ir Ir Ir Ir Ir Ir Ir Ir Ir Ir Ir Ir Ir Ir Ir Ir Ir Ir Ir Ir Ir Ir Ir Ir Ir Ir Ir Ir Ir Ir Ir Ir Ir Ir Ir Ir Ir Ir Ir Ir Ir Ir Ir Ir Ir Ir Ir Ir Ir Ir Ir Ir Ir Ir Ir Ir Ir Ir Ir Ir Ir Ir Ir Ir Ir Ir Ir Ir Ir Ir Ir Ir Ir Ir Ir Ir Ir Ir Ir Ir Ir Ir Ir Ir Ir Ir Ir Ir Ir Ir Ir Ir Ir Ir Ir Ir Ir Ir Ir Ir Ir Ir Ir Ir Ir Ir Ir Ir Ir Ir Ir Ir Ir Ir Ir Ir Ir Ir Ir Ir Ir Ir Ir Ir Ir Ir Ir Ir Ir Ir Sn", "lowest_form_A": [[2.04, 9.46, 0.51], [0.68, 4.57, 0.57], [0.68, 0.23, 0.78], [0.68, 7.23, 1.7], [2.04, 2.5, 1.78], [2.04, 4.4, 21.48], [0.68, 8.8, 21.66], [2.04, 1.82, 22.41], [2.04, 6.69, 22.83], [4.76, 9.46, 0.51], [3.4, 4.57, 0.57], [3.4, 0.23, 0.78], [3.4, 7.23, 1.7], [4.76, 2.5, 1.78], [4.76, 4.4, 21.48], [3.4, 8.8, 21.66], [4.76, 1.82, 22.41], [4.76, 6.69, 22.83], [7.48, 9.46, 0.51], [6.12, 4.57, 0.57], [6.12, 0.23, 0.78], [6.12, 7.23, 1.7], [7.48, 2.5, 1.78], [7.48, 4.4, 21.48], [6.12, 8.8, 21.66], [7.48, 1.82, 22.41], [7.48, 6.69, 22.83], [10.2, 9.46, 0.51], [8.84, 4.57, 0.57], [8.84, 0.23, 0.78], [8.84, 7.23, 1.7], [10.2, 2.5, 1.78], [10.2, 4.4, 21.48], [8.84, 8.8, 21.66], [10.2, 1.82, 22.41], [10.2, 6.69, 22.83], [0.68, 9.7, 2.73], [2.04, 5.19, 2.88], [0.68, 0.72, 3.39], [2.04, 7.77, 3.96], [0.68, 3.28, 4.18], [2.04, 10.38, 4.89], [0.68, 5.85, 5.21], [2.04, 1.37, 5.64], [0.68, 8.45, 6.21], [2.04, 3.9, 6.49], [0.67, 10.99, 7.13], [2.04, 6.52, 7.5], [0.68, 2.01, 7.9], [2.04, 9.06, 8.51], [0.7, 4.58, 8.66], [0.68, 7.15, 9.84], [0.68, 9.72, 10.76], [0.69, 4.85, 11.16], [0.69, 2.17, 12.1], [2.04, 6.95, 12.21], [2.04, 11.32, 12.4], [2.04, 4.28, 13.31], [0.68, 9.05, 13.42], [2.04, 1.81, 14.32], [0.68, 6.34, 14.52], [2.04, 10.81, 15.02], [0.68, 3.75, 15.59], [2.04, 8.26, 15.82], [0.68, 1.15, 16.52], [2.04, 5.68, 16.84], [0.68, 10.17, 17.26], [2.04, 3.09, 17.84], [0.68, 7.63, 18.1], [2.04, 0.56, 18.78], [0.68, 5.01, 19.13], [2.04, 9.57, 19.54], [0.68, 2.49, 20.16], [2.04, 6.95, 20.28], [0.68, 11.44, 21.07], [3.4, 9.7, 2.73], [4.76, 5.19, 2.88], [3.4, 0.72, 3.39], [4.76, 7.77, 3.96], [3.4, 3.28, 4.18], [4.76, 10.38, 4.88], [3.4, 5.85, 5.21], [4.76, 1.37, 5.62], [3.4, 8.45, 6.21], [4.75, 3.91, 6.46], [3.41, 10.99, 7.13], [4.75, 6.52, 7.5], [3.4, 2.01, 7.9], [4.77, 9.07, 8.52], [3.37, 4.58, 8.66], [4.73, 0.1, 9.43], [3.4, 7.15, 9.84], [4.79, 2.76, 10.0], [3.4, 9.72, 10.76], [3.39, 4.85, 11.16], [3.39, 2.18, 12.1], [4.75, 6.93, 12.22], [4.76, 11.31, 12.41], [4.76, 4.3, 13.32], [3.4, 9.04, 13.42], [4.74, 1.82, 14.33], [3.4, 6.34, 14.52], [4.76, 10.81, 15.03], [3.4, 3.75, 15.59], [4.76, 8.26, 15.82], [3.4, 1.15, 16.52], [4.76, 5.68, 16.84], [3.4, 10.17, 17.26], [4.76, 3.09, 17.84], [3.4, 7.63, 18.1], [4.76, 0.56, 18.77], [3.4, 5.01, 19.13], [4.76, 9.57, 19.54], [3.4, 2.49, 20.16], [4.76, 6.95, 20.28], [3.4, 11.44, 21.07], [6.12, 9.7, 2.72], [7.48, 5.2, 2.88], [6.12, 0.73, 3.39], [7.48, 7.78, 3.97], [6.12, 3.28, 4.18], [7.48, 10.38, 4.89], [6.11, 5.84, 5.21], [7.48, 1.38, 5.61], [6.11, 8.44, 6.22], [7.48, 3.91, 6.46], [6.13, 10.98, 7.14], [7.48, 6.55, 7.5], [6.12, 1.97, 7.88], [7.48, 9.07, 8.52], [6.12, 4.59, 8.63], [7.48, 0.11, 9.44], [6.11, 7.15, 9.84], [7.48, 2.74, 10.01], [6.12, 9.7, 10.77], [6.12, 4.86, 11.17], [6.11, 2.09, 12.14], [7.48, 6.98, 12.21], [7.48, 11.25, 12.5], [7.48, 4.3, 13.34], [6.11, 9.02, 13.42], [7.48, 1.83, 14.35], [6.12, 6.34, 14.52], [7.48, 10.81, 15.08], [6.11, 3.75, 15.59], [7.48, 8.26, 15.82], [6.11, 1.16, 16.51], [7.48, 5.68, 16.84], [6.11, 10.16, 17.27], [7.48, 3.09, 17.84], [6.12, 7.63, 18.1], [7.48, 0.56, 18.77], [6.12, 5.01, 19.13], [7.48, 9.57, 19.54], [6.12, 2.49, 20.16], [7.48, 6.95, 20.28], [6.12, 11.44, 21.08], [8.84, 9.7, 2.72], [10.2, 5.19, 2.88], [8.84, 0.73, 3.39], [10.19, 7.77, 3.96], [8.84, 3.28, 4.18], [10.2, 10.38, 4.88], [8.84, 5.84, 5.21], [10.19, 1.37, 5.62], [8.85, 8.44, 6.22], [10.2, 3.91, 6.46], [8.82, 10.98, 7.14], [10.2, 6.52, 7.5], [8.84, 1.97, 7.88], [10.18, 9.07, 8.52], [8.84, 4.59, 8.63], [10.23, 0.1, 9.43], [8.84, 7.15, 9.85], [10.16, 2.76, 10.0], [8.84, 9.71, 10.76], [8.83, 4.86, 11.17], [8.85, 2.09, 12.14], [10.2, 6.94, 12.22], [10.19, 11.31, 12.41], [10.2, 4.3, 13.32], [8.85, 9.02, 13.42], [10.21, 1.82, 14.33], [8.84, 6.34, 14.52], [10.2, 10.81, 15.02], [8.84, 3.76, 15.59], [10.2, 8.26, 15.82], [8.84, 1.16, 16.51], [10.2, 5.68, 16.84], [8.84, 10.16, 17.27], [10.2, 3.09, 17.84], [8.84, 7.63, 18.1], [10.19, 0.56, 18.77], [8.84, 5.01, 19.13], [10.2, 9.57, 19.54], [8.84, 2.49, 20.16], [10.2, 6.95, 20.28], [8.84, 11.44, 21.08], [2.04, 0.85, 10.0]], "top_of_the_easiest_route_A": [[2.04, 9.46, 0.51], [0.68, 4.57, 0.57], [0.68, 0.23, 0.78], [0.68, 7.23, 1.7], [2.04, 2.5, 1.78], [2.04, 4.4, 21.48], [0.68, 8.8, 21.66], [2.04, 1.82, 22.41], [2.04, 6.69, 22.83], [4.76, 9.46, 0.51], [3.4, 4.57, 0.57], [3.4, 0.23, 0.78], [3.4, 7.23, 1.7], [4.76, 2.5, 1.78], [4.76, 4.4, 21.48], [3.4, 8.8, 21.66], [4.76, 1.82, 22.41], [4.76, 6.69, 22.83], [7.48, 9.46, 0.51], [6.12, 4.57, 0.57], [6.12, 0.23, 0.78], [6.12, 7.23, 1.7], [7.48, 2.5, 1.78], [7.48, 4.4, 21.48], [6.12, 8.8, 21.66], [7.48, 1.82, 22.41], [7.48, 6.69, 22.83], [10.2, 9.46, 0.51], [8.84, 4.57, 0.57], [8.84, 0.23, 0.78], [8.84, 7.23, 1.7], [10.2, 2.5, 1.78], [10.2, 4.4, 21.48], [8.84, 8.8, 21.66], [10.2, 1.82, 22.41], [10.2, 6.69, 22.83], [0.67, 9.7, 2.73], [2.04, 5.19, 2.88], [0.68, 0.72, 3.39], [2.04, 7.78, 3.98], [0.68, 3.27, 4.18], [2.04, 10.38, 4.89], [0.68, 5.85, 5.2], [2.04, 1.37, 5.63], [0.67, 8.45, 6.22], [2.04, 3.91, 6.46], [0.67, 10.99, 7.15], [2.04, 6.53, 7.48], [0.66, 2.0, 7.88], [2.05, 9.06, 8.51], [0.68, 4.59, 8.62], [0.68, 7.14, 9.82], [2.04, 2.77, 10.03], [0.7, 9.65, 10.75], [0.69, 4.88, 11.18], [0.66, 2.01, 12.14], [2.05, 6.99, 12.21], [2.03, 11.27, 12.4], [2.05, 4.3, 13.33], [0.66, 9.07, 13.4], [2.04, 1.85, 14.37], [0.69, 6.34, 14.52], [2.04, 10.81, 15.02], [0.68, 3.76, 15.59], [2.04, 8.26, 15.82], [0.68, 1.16, 16.53], [2.04, 5.68, 16.84], [0.68, 10.16, 17.26], [2.04, 3.09, 17.85], [0.69, 7.63, 18.11], [2.04, 0.57, 18.78], [0.68, 5.01, 19.12], [2.04, 9.57, 19.54], [0.68, 2.49, 20.16], [2.04, 6.95, 20.28], [0.68, 11.44, 21.08], [3.4, 9.7, 2.73], [4.76, 5.19, 2.88], [3.4, 0.72, 3.39], [4.76, 7.77, 3.95], [3.4, 3.27, 4.18], [4.75, 10.38, 4.88], [3.4, 5.85, 5.2], [4.76, 1.37, 5.62], [3.41, 8.45, 6.21], [4.75, 3.9, 6.45], [3.4, 10.98, 7.14], [4.77, 6.54, 7.52], [3.41, 1.99, 7.88], [4.78, 9.07, 8.54], [3.4, 4.59, 8.63], [4.76, 0.11, 9.43], [3.43, 7.16, 9.82], [4.74, 2.76, 10.04], [3.39, 9.69, 10.75], [3.4, 4.89, 11.18], [3.4, 1.96, 12.14], [4.76, 7.02, 12.19], [4.77, 11.23, 12.34], [4.76, 4.28, 13.32], [3.42, 9.09, 13.38], [4.76, 1.84, 14.36], [3.4, 6.34, 14.52], [4.76, 10.82, 15.02], [3.4, 3.77, 15.59], [4.76, 8.26, 15.81], [3.41, 1.16, 16.53], [4.76, 5.69, 16.84], [3.4, 10.16, 17.26], [4.76, 3.09, 17.85], [3.4, 7.63, 18.1], [4.76, 0.56, 18.78], [3.4, 5.01, 19.13], [4.76, 9.58, 19.55], [3.4, 2.49, 20.16], [4.76, 6.95, 20.28], [3.4, 11.44, 21.08], [6.12, 9.7, 2.72], [7.48, 5.19, 2.88], [6.12, 0.72, 3.38], [7.48, 7.77, 3.95], [6.12, 3.27, 4.17], [7.48, 10.38, 4.89], [6.11, 5.84, 5.2], [7.47, 1.37, 5.62], [6.12, 8.44, 6.2], [7.47, 3.89, 6.46], [6.12, 10.98, 7.15], [7.48, 6.5, 7.47], [6.11, 1.98, 7.91], [7.49, 9.01, 8.45], [6.12, 4.58, 8.64], [7.46, 0.09, 9.46], [6.16, 7.21, 9.87], [7.47, 2.74, 10.03], [6.12, 4.88, 11.18], [6.09, 1.95, 12.13], [7.48, 6.94, 12.22], [7.42, 11.29, 12.57], [7.48, 4.28, 13.33], [6.13, 9.02, 13.47], [7.47, 1.82, 14.35], [6.12, 6.32, 14.52], [7.47, 10.82, 15.1], [6.12, 3.76, 15.59], [7.48, 8.25, 15.84], [6.12, 1.15, 16.52], [7.48, 5.68, 16.85], [6.11, 10.16, 17.27], [7.48, 3.09, 17.85], [6.12, 7.63, 18.1], [7.48, 0.56, 18.78], [6.12, 5.01, 19.13], [7.48, 9.58, 19.54], [6.12, 2.49, 20.16], [7.48, 6.96, 20.28], [6.12, 11.44, 21.08], [8.84, 9.7, 2.72], [10.2, 5.19, 2.88], [8.83, 0.72, 3.38], [10.19, 7.77, 3.96], [8.84, 3.27, 4.17], [10.2, 10.38, 4.88], [8.84, 5.83, 5.2], [10.19, 1.37, 5.62], [8.84, 8.45, 6.21], [10.2, 3.9, 6.45], [8.84, 10.98, 7.15], [10.19, 6.53, 7.5], [8.82, 1.97, 7.9], [10.19, 9.07, 8.54], [8.84, 4.56, 8.62], [10.16, 0.12, 9.41], [8.85, 7.07, 9.78], [10.2, 2.75, 10.03], [8.06, 9.24, 11.05], [8.84, 4.83, 11.18], [8.83, 2.02, 12.14], [10.21, 6.98, 12.2], [10.1, 11.15, 12.27], [10.2, 4.29, 13.33], [8.84, 9.01, 13.58], [10.19, 1.84, 14.36], [8.84, 6.33, 14.53], [10.2, 10.82, 15.01], [8.83, 3.76, 15.59], [10.21, 8.24, 15.84], [8.83, 1.15, 16.52], [10.2, 5.69, 16.84], [8.85, 10.17, 17.28], [10.19, 3.09, 17.85], [8.83, 7.63, 18.1], [10.19, 0.56, 18.78], [8.84, 5.01, 19.13], [10.2, 9.57, 19.55], [8.84, 2.49, 20.16], [10.2, 6.95, 20.28], [8.84, 11.44, 21.08], [1.96, 0.01, 9.77]]}, "notes_on_the_results": {"doubts": ["For Sn as an interstitial, or on a site beside an interstitial Ir atom, at the boundary: the host can rebuild around it into a structure that is 0.99 eV lower in r²SCAN, at the relaxations' settings. That was set aside, so its forms here are only metastable, and a route through rebuilt ones might have a lower top."]}, "run_times": ["search for forms and paths on the learned potential PET-MAD, 24 runs (107 to 201 atoms): 2 to 4,527 s each on 8 vCPUs (AMD EPYC, Intel Xeon).", "search for forms and paths on the learned potential PET-MAD, 2 runs (199 to 201 atoms): 6,197 to 12,928 s each on 16 vCPUs (AMD EPYC, Intel Xeon).", "force constants on the learned potential PET-MAD, from which DFT's optimiser starts, 30 runs (199 to 201 atoms): 64 to 524 s each on 8 vCPUs (AMD EPYC, Intel Xeon).", "r²SCAN relaxations of forms, paths and saddles in the DFT code, 33 runs (199 to 201 atoms): 20 to 328 s each on one H100.", "r²SCAN single point, with a search for lower electronic states, in the DFT code, 32 runs (107 to 201 atoms): 47 to 94 s each on one H100.", "PBEsol stresses of the perfect crystal, for its lattice, in the DFT code (1 atoms): 5 s on 16 vCPUs (AMD EPYC).", "PBEsol single point, with a search for lower electronic states, in the DFT code, 10 runs (199 to 201 atoms): 29 to 40 s each on one H100.", "RPBE stresses of the perfect crystal, for its lattice, in the DFT code (1 atoms): 5 s on 16 vCPUs (AMD EPYC).", "RPBE single point, with a search for lower electronic states, in the DFT code, 10 runs (199 to 201 atoms): 31 to 36 s each on one H100.", "r²SCAN single point, with a search for lower electronic states, in the DFT code, 2 runs (108 to 200 atoms): 49 to 76 s each on one H200.", "PBEsol single point, with a search for lower electronic states, in the DFT code (200 atoms): 31 s on one H200.", "RPBE single point, with a search for lower electronic states, in the DFT code (200 atoms): 30 s on one H200.", "r²SCAN relaxations of forms, paths and saddles in the DFT code, 5 runs (107 to 108 atoms): 376 to 874 s each on 8 vCPUs (AMD EPYC 9755).", "PBEsol single point, with a search for lower electronic states, in the DFT code, 4 runs (107 to 108 atoms): 214 to 252 s each on 8 vCPUs (AMD EPYC, AMD EPYC 9755).", "RPBE single point, with a search for lower electronic states, in the DFT code, 4 runs (107 to 108 atoms): 233 to 444 s each on 8 vCPUs (AMD EPYC, AMD EPYC 9755)."]}